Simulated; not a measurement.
{"series": "The intrinsic stacking fault on (1 1 1) in fcc Ni(1−x)Pt(x)", "what_changes": "the composition", "about": "These values are gathered from the members' own records, and the series may have further members that aren't given here. A pair of members is compared in the methods that have both. The methods disagree on it if two put it in opposite orders, each by more than any stated margin, and it's otherwise too close to tell if one is within that margin. Signs are counted likewise. A percentage is null where the mean size is within the margin. Agreement between methods doesn't show that they're right.", "quantities": [{"quantity": "the fault's energy, in mJ/m²", "methods_and_checks": ["The changes from the pure host missed their check against six measured alloys, of Cu, Ag, Ni and Ge. All fell, as measured, but five fell too far, and the median error was 91% (19 mJ/m²). In Cu that can take the energy below zero, where the measured ones stay positive. The one semiconductor was GeSi, whose measured change is within its own error. Real alloys needn't be random."], "members": [{"member": "x = 0"}, {"member": "x = 0.083"}, {"member": "x = 0.167"}, {"member": "x = 0.25"}]}]}